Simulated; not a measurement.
{"material": "amorphous Hf₆₈Si₂₁La₁₁ oxide", "nominal_atomic_percent": {"Hf": 23.09, "La": 3.74, "O": 66.04, "Si": 7.13}, "how_its_cells_were_made": "The learned potential PET-MAD-S 1.6 cooled 6 melts of about 100 atoms (starting temperature 4200 to 4500 K) at 93 to 99 K/ps, with its pressure corrected to DFT's, to 45% of their starting temperature, and then to 300 K in a few ps. VASP, in r²SCAN+rVV10 without spin, then relaxed each glass's atoms and volume at 0 K. Springs kept the hot anions from pairing. So fast a quench leaves more disorder than a real glass has, and the composition may really crystallise or unmix.", "cell": "Number 4 of 6. One cell's values scatter about the glass's.", "atoms_in_the_cell": {"Hf": 23, "La": 4, "O": 66, "Si": 7}, "structure": {"method": "A learned potential's quench, last relaxed in r²SCAN+rVV10 by our DFT code.", "cubic_cell_side_angstrom": 10.992, "positions_angstrom": {"Hf": [[7.61, 1.57, 10.76], [0.16, 10.93, 4.67], [9.35, 8.09, 4.06], [2.49, 4.54, 1.85], [5.97, 5.35, 6.14], [3.11, 10.36, 0.28], [4.16, 3.05, 10.13], [8.03, 9.73, 9.21], [4.94, 7.11, 1.04], [4.79, 8.28, 8.77], [3.59, 3.51, 7.1], [10.56, 7.45, 10.16], [6.51, 10.23, 1.74], [8.13, 7.5, 1.0], [3.3, 7.15, 6.4], [7.3, 4.87, 3.01], [10.46, 5.54, 1.89], [9.14, 1.18, 7.19], [6.43, 1.97, 4.93], [4.6, 1.83, 2.06], [10.08, 2.33, 1.68], [9.0, 4.26, 6.37], [10.34, 10.16, 1.6]], "La": [[0.05, 3.33, 9.61], [2.08, 8.02, 2.73], [6.87, 5.09, 9.67], [2.5, 10.97, 7.56]], "O": [[6.19, 2.92, 10.24], [5.94, 6.3, 4.24], [9.44, 3.13, 7.96], [5.54, 3.23, 6.17], [9.12, 3.96, 2.58], [6.4, 1.34, 1.41], [9.04, 10.09, 4.8], [6.28, 3.17, 3.31], [1.93, 4.36, 7.96], [1.27, 6.22, 1.36], [4.05, 8.08, 4.71], [5.32, 6.99, 7.06], [0.61, 9.65, 6.3], [1.65, 10.52, 9.71], [9.06, 2.97, 10.93], [10.14, 10.01, 10.4], [0.47, 3.8, 1.22], [1.47, 4.75, 3.64], [3.43, 8.37, 0.79], [10.81, 6.6, 3.7], [8.59, 7.84, 9.92], [10.76, 0.85, 2.91], [7.15, 10.56, 10.81], [8.29, 2.48, 5.72], [3.87, 5.21, 5.97], [4.57, 1.29, 4.22], [10.69, 1.28, 5.95], [2.69, 4.59, 10.42], [6.46, 8.44, 0.5], [10.3, 8.02, 1.12], [7.73, 4.93, 4.97], [3.7, 6.08, 2.27], [3.56, 1.42, 0.26], [4.8, 4.32, 8.56], [10.91, 1.01, 8.57], [1.36, 9.95, 1.36], [8.1, 0.85, 8.92], [0.27, 1.31, 0.13], [4.17, 9.94, 9.64], [5.17, 6.7, 10.08], [8.92, 0.71, 1.25], [9.42, 5.87, 0.19], [6.85, 0.09, 3.7], [3.53, 8.97, 7.26], [2.92, 6.77, 8.51], [7.13, 0.3, 6.18], [4.49, 10.69, 1.84], [10.76, 4.86, 5.74], [6.72, 5.84, 1.24], [2.74, 2.46, 3.03], [3.38, 2.02, 8.54], [8.57, 6.59, 2.82], [1.62, 6.81, 5.4], [6.51, 9.05, 8.32], [10.92, 9.18, 3.44], [9.28, 9.97, 7.53], [7.56, 5.18, 7.48], [9.68, 7.78, 5.99], [4.27, 3.65, 1.18], [5.63, 8.38, 2.69], [0.6, 5.8, 9.58], [10.94, 8.14, 8.35], [2.15, 0.16, 4.45], [2.72, 2.18, 5.86], [6.86, 8.7, 4.94], [8.39, 9.18, 2.26]], "Si": [[7.44, 10.26, 4.97], [0.72, 5.67, 4.74], [10.39, 8.84, 7.02], [5.57, 7.89, 4.21], [2.95, 1.57, 4.38], [2.15, 5.49, 9.12], [0.2, 0.19, 9.94]]}}, "density": {"method": "The volume that VASP's r²SCAN+rVV10 gave after the learned potential's quench.", "known_error": "It was 4% from the measured density (root mean square) in 45 oxide glasses and dense films.", "g_per_cm3": 7.39}, "thermal_conductivity": {"method": "Calculated by the harmonic theory of Allen and Feldman, in r²SCAN+rVV10 without spin, by our plane-wave PAW DFT code. That relaxed the cell's atoms again at its volume, to 0.003 eV/Å, and found its force constants by perturbation theory, at 500 eV and Γ. They were interpolated to 4×4×4 wavevectors, with the long-ranged forces of the Born charges. A mode's diffusivity sums its couplings to the others by the heat flux, and we gave that sum's delta function a Gaussian's standard deviation of 1.2 meV, which is four spacings of the lower half of the modes. The modes have Bose–Einstein statistics, and the structure is frozen at every temperature. Anharmonicity, the long free paths of sound waves, any electrons' heat and a film's interfaces are left out.", "known_error": "It usually reads low, and it failed its check on films. For about 55 bulk oxide glasses at room temperature, it gave a median 0.8 of the measured value, and 0.65 to 1.1 for eight in ten. About a quarter of those were measured as diffusivities, which we multiplied by our own heat capacities. For 19 oxide and nitride films the median was 0.8 too, but that range was 0.5 to 1.6, and it predicted the changes between one laboratory's films no better than assuming none. In–Zn and In–Ga–Zn oxides read 0.45 to 0.75, and no oxide of Hf or Zr could be checked. Other temperatures are nearly unchecked, and the cold values can be much lower still, as Si₃N₄'s was at 100 K.", "at_300_k_w_per_m_k": 0.645, "along_x_y_and_z_at_300_k_w_per_m_k": [0.624, 0.668, 0.643], "by_temperature_w_per_m_k": {"100 K": 0.325, "150 K": 0.441, "200 K": 0.53, "250 K": 0.597, "300 K": 0.645, "400 K": 0.708, "500 K": 0.744, "600 K": 0.766}}, "dielectric_response": {"method": "Perturbation theory in r²SCAN+rVV10 by our DFT code, on a shifted 2×2×2 mesh, with the ions' part from the harmonic modes at Γ. One soft mode can dominate that part in a cell.", "known_error": "These weren't themselves checked against measurements. In 356 oxide cells both constants were a median 2% above those of a method in VASP, whose static constant erred by about 25% against measured oxides. That one was 1.6 to 1.8 times too high for five of nine films with much La or Zr, and only 0.4 to 0.6 of the four highest measured constants, those of Nb₂O₅, SrTa₂O₆, LaLuO₃ and a bismuth borate.", "electronic_dielectric_constant": 3.77, "static_dielectric_constant": 16.0, "mean_born_charges_e": {"Hf": 4.81, "La": 4.23, "O": -2.3, "Si": 3.48}}, "run_times": ["r²SCAN+rVV10 relaxation, perturbation theory with a field and Allen–Feldman sums in our DFT code (100 atoms): 801 s on 16 vCPUs (AMD EPYC)."]}